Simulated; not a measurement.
{"formula": "Nb3Ge", "space_group": "Pm-3n", "property": "sound speeds, the Debye temperature, and rough estimates of the thermal conductivity", "method": {"name": "Christoffel's equation for sound, starting from the crystal as relaxed in BLYP", "program": "dft", "run_in": "BLYP", "by_quantity": ["Debye temperature, longitudinal speed of sound, transverse speed of sound: BLYP, from the elastic constants"], "in_general": "The elastic constants, from strained cells in the ground state's own method, give the speeds and the Debye temperature. Cahill's model gives the conductivity of a glass, and Slack's formula a rough one for the crystal, with no scattering calculated and the anharmonicity guessed from Poisson's ratio. In our test on 51 measured crystals, with r²SCAN's elastic constants, Slack's was typically off by a factor of 2.6, either way. The ground state's own program gives the stresses. Our own scripts fit the elastic constants to them, and apply the published formulas."}, "values": {"longitudinal_sound_speed_of_a_polycrystal_in_km/s": 5.11, "shear_sound_speed_of_a_polycrystal_in_km/s": 2.26, "Debye_mean_of_the_sound_speeds_in_km/s": 2.55, "highest_sound_speed_in_any_direction_in_km/s": 5.17, "lowest_sound_speed_in_any_direction_in_km/s": 2.19, "acoustic_impedance_of_a_polycrystal_in_MRayl": 41.5, "Debye_temperature_from_the_elastic_constants_in_K": 290, "least_lattice_thermal_conductivity_at_300_K_by_Cahill's_model_in_W/(m_K)": 0.71, "lattice_thermal_conductivity_at_300_K_by_Slack's_formula_in_W/(m_K)": null}, "structure": {"cell": {"a": 5.237}, "sites": [["Nb", "6c", 0.25, 0, 0.5], ["Ge", "2a", 0, 0, 0]], "relaxed_in": "BLYP", "starting_structure": "a calculated one from the Materials Project"}, "notes_on_the_results": {"notes": ["Sound, from the elastic constants by the DFT code's BLYP: in a polycrystal 5.11 km/s lengthwise and 2.26 in shear, from a bulk modulus of 157 GPa, a shear modulus of 41.4 GPa and a density of 8.12 g/cm³. Its acoustic impedance is 41.5 MRayl.", "The three waves' speeds in km/s are 5.17, 2.19 and 2.19 along a. Over all directions they range from 2.19 to 5.17.", "Debye temperature: 290 K, from a mean speed of 2.55 km/s, which is over the single crystal's directions and weights the slowest waves most.", "Cahill's model gives 0.71 W/(m K) at 300 K for the conductivity that its lattice would have as a glass, which is roughly the least that it could have.", "In BLYP it is a metal, whose electrons carry and scatter heat, so Slack's estimate is left out."]}, "run_times": {"this_calculation": ["BLYP relaxation in a fixed cell for the elastic constants, 2 runs (8 atoms, 13×13×13 k-mesh): 41 s (8 steps) and 43 s (7 steps) on 16 vCPUs (AMD EPYC)."]}}